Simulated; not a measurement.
{"material": "amorphous Sb₃₂S₆₈", "nominal_atomic_percent": {"S": 68.0, "Sb": 32.0}, "how_its_cells_were_made": "A learned potential (a NEP) cooled 6 melts of about 100 atoms (starting temperature 1200 K) at 0.7 K/ps, under 0.3 GPa, and another, PET-MAD, annealed them. VASP, in r²SCAN+rVV10 without spin, then relaxed each glass's atoms and volume at 0 K. The melts were cooled under a load, which was chosen to bring six trial glasses near their measured densities. So fast a quench leaves more disorder than a real glass has, and the composition may really crystallise or unmix.", "cell": "Number 2 of 6. One cell's values scatter about the glass's.", "atoms_in_the_cell": {"S": 68, "Sb": 32}, "structure": {"method": "A learned potential's quench, last relaxed in r²SCAN+rVV10 by our DFT code.", "cubic_cell_side_angstrom": 13.963, "positions_angstrom": {"S": [[3.93, 3.08, 6.88], [13.55, 0.37, 7.45], [3.7, 7.68, 9.0], [9.96, 8.13, 0.68], [12.69, 0.27, 13.67], [3.8, 4.93, 10.75], [0.69, 2.0, 10.82], [8.62, 3.37, 4.84], [7.91, 12.87, 10.06], [8.0, 1.56, 1.93], [1.64, 13.48, 0.94], [6.49, 2.07, 9.7], [5.73, 4.87, 3.54], [1.34, 7.37, 12.43], [6.85, 5.38, 7.92], [11.11, 0.63, 3.41], [8.47, 5.2, 1.01], [6.44, 9.8, 10.4], [11.69, 7.86, 13.54], [0.54, 1.13, 0.31], [10.5, 6.97, 8.47], [12.2, 11.03, 1.37], [9.98, 9.46, 5.97], [12.81, 3.81, 12.74], [3.93, 13.11, 3.74], [9.49, 1.96, 11.71], [3.28, 10.57, 13.48], [6.95, 6.36, 4.21], [13.1, 6.69, 6.35], [7.06, 7.83, 10.27], [0.34, 4.01, 11.39], [0.14, 6.04, 7.99], [0.09, 11.18, 8.66], [4.78, 2.12, 2.29], [12.81, 11.95, 5.25], [6.26, 12.19, 1.21], [2.57, 8.1, 5.15], [7.09, 11.04, 4.47], [12.76, 8.43, 10.37], [9.07, 5.45, 11.32], [6.2, 8.63, 6.86], [4.57, 1.09, 0.59], [3.39, 8.06, 1.42], [6.65, 8.64, 1.82], [11.64, 13.51, 10.34], [12.27, 3.11, 5.77], [4.07, 12.5, 10.16], [13.28, 3.71, 2.31], [5.71, 13.34, 6.76], [11.79, 9.56, 2.73], [3.27, 4.71, 0.17], [10.84, 5.76, 4.04], [11.66, 3.22, 9.12], [6.0, 8.11, 3.67], [0.15, 7.06, 2.84], [9.67, 13.14, 0.3], [13.91, 10.92, 12.35], [4.65, 13.43, 11.91], [8.39, 8.43, 13.3], [0.72, 0.95, 4.53], [6.39, 3.3, 12.96], [9.68, 13.09, 6.77], [2.99, 13.81, 9.02], [2.64, 11.11, 6.33], [10.31, 10.58, 9.41], [1.33, 10.73, 2.93], [7.83, 2.04, 6.18], [1.53, 4.24, 5.0]], "Sb": [[3.5, 10.34, 4.17], [3.93, 3.07, 12.41], [12.35, 5.85, 9.86], [2.61, 6.57, 3.22], [11.66, 9.22, 7.89], [11.91, 1.76, 11.3], [7.32, 0.09, 13.92], [7.3, 6.02, 12.92], [1.45, 2.7, 2.98], [8.8, 1.08, 9.44], [13.81, 9.32, 4.29], [11.6, 10.26, 12.99], [3.7, 6.59, 12.57], [0.93, 9.59, 10.47], [10.33, 11.63, 4.86], [9.46, 7.85, 10.83], [13.23, 5.06, 4.35], [8.4, 11.42, 8.06], [2.36, 12.66, 12.63], [8.0, 10.77, 2.18], [13.8, 2.77, 7.87], [0.13, 13.4, 9.61], [6.09, 3.15, 7.59], [4.81, 6.61, 7.02], [10.28, 4.63, 6.16], [6.67, 3.63, 1.5], [6.31, 13.4, 4.35], [4.8, 9.82, 8.46], [13.26, 13.36, 3.22], [10.61, 1.3, 1.08], [1.42, 9.14, 0.35], [3.29, 13.53, 6.23]]}}, "density": {"method": "The volume that VASP's r²SCAN+rVV10 gave after the learned potential's quench.", "known_error": "It was about 4% under the measured density in 32 chalcogenide glasses and films.", "g_per_cm3": 3.71}, "thermal_conductivity": {"method": "Calculated by the harmonic theory of Allen and Feldman, in r²SCAN+rVV10 without spin, by our plane-wave PAW DFT code. That relaxed the cell's atoms again at its volume, to 0.003 eV/Å, and found its force constants by perturbation theory, at 300 eV and Γ. They were interpolated to 4×4×4 wavevectors. The long-ranged forces of the Born charges are left out in this cell, where the filled and empty levels at that k-point, which may be a defect's, lie within 0.5 eV, and the levels there are smeared by 0.05 eV. A mode's diffusivity sums its couplings to the others by the heat flux, and we gave that sum's delta function a Gaussian's standard deviation of 0.5 meV, which is four spacings of the lower half of the modes. The modes have Bose–Einstein statistics, and the structure is frozen at every temperature. Anharmonicity, the long free paths of sound waves, any electrons' heat and a film's interfaces are left out.", "known_error": "It usually reads low, and it failed its check on changes. For about 35 chalcogenide glasses and films at room temperature, it gave a median of about 0.75 of the measured value, and 0.6 to 1.15 for eight in ten. Most bulk selenides read about 0.7, as did Ge₂Sb₂Te₅, the best-measured film, while one laboratory's films and two Te-rich glasses mostly read high. It followed the changes among bulk Ge–Ga–Se glasses, but among like tellurides it did worse than assuming none. Other temperatures are unchecked, and many such glasses soften or crystallise below 600 K.", "at_300_k_w_per_m_k": 0.189, "along_x_y_and_z_at_300_k_w_per_m_k": [0.162, 0.227, 0.178], "by_temperature_w_per_m_k": {"100 K": 0.16, "150 K": 0.176, "200 K": 0.183, "250 K": 0.187, "300 K": 0.189, "400 K": 0.192, "500 K": 0.193, "600 K": 0.193}}, "run_times": ["r²SCAN+rVV10 relaxation, perturbation theory and Allen–Feldman sums in our DFT code (100 atoms): 569 s on 16 vCPUs (AMD EPYC)."]}